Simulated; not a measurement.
{"material": "amorphous SiO₂/largely crystalline HfO₂ with an oxide layer of 75% Te and 25% Dy", "family": "dipole layers between amorphous silica and largely crystalline hafnia", "design": {"dopant": "Te", "codopant": "Dy", "share": 25}, "added_cations_1e14_per_cm2": {"Dy": 1.81, "Te": 5.44}, "method": "Learned potentials made this structure. NEP89 quenched the two films, and PET-MAD relaxed them, and then, with every mass set to 25 u, melted the middle of the stack at 5000 K, held it at 3200 K for 4.5 ps, cooled it to 1400 K in 9 ps and then to 100 K, and relaxed it. r²SCAN in our DFT code at 500 eV (PAW, Γ point, dipole correction) then relaxed it for up to 12 steps, towards 0.12 eV/Å. Atoms tagged 0 stayed where the potentials put them, and those tagged 2 moved as one body. The undoped stacks' and crystalline oxides' values were calculated beforehand in our DFT code, with the same PAW files. A threshold shift is the vacuum step of a blank, which is the same stack with a layer of HfO₂, less this stack's. The learned potential is poor for open 4f shells, so it melted Y in place of Dy, and only the DFT relaxation tells the two apart. There Dy is trivalent, with its 4f electrons held in the core, so their levels are left out of the gap.", "check_against_measurements": "This method missed its check: for six elements, differences between mean shifts were 0.32 V off, where 0.25 was allowed and predicting no change gives 0.44. That supports a large change's direction, and not its size. The other quantities are unchecked. Measured with Dy alone, in other stacks: about −0.25 V from a 1 nm cap, of which an unknown share reached the interface (Van Elshocht et al., Journal of Vacuum Science and Technology B 27, 209, 2009). No measured shift was compared for Te.", "limits": "There is no silicon channel, gate metal or fixed charge, and the layer was put at the interface by hand. The potentials have no explicit long-range electrostatics. PET-MAD's energies favour large dipoles more than r²SCAN's do, so it probably exaggerates differences between layers. The slab's free faces can set its gap. The melt's height is fixed by an assumed volume for each oxide, which the added thickness mostly repeats.", "note": "This is one small glass. Its step scatters from glass to glass by 0.6 to 1.2 V, depending on the layer, so only the mean of many is a prediction. A state's shares are as our DFT code divides it among the atoms, and another division would give other shares.", "caution": "Some of these results are doubtful; see the notes after them.", "zero_of_the_shifts": "The blank only adds HfO₂ to HfO₂, which should shift nothing, yet its vacuum step lies 0.26 ± 0.05 V from that of the stack with no layer, for an unknown cause. So the zero of these shifts is unsure by about that much, and those from the blank were mostly more negative than the measured ones.", "threshold_shift_of_all_cells_V": {"mean": -0.775, "standard_error": 0.076, "cells": 127, "mean_from_the_stack_with_no_layer": -0.503}, "r2SCAN": {"vacuum_step_hafnia_less_silica_eV": -0.136, "slab_gap_eV": 2.58, "highest_filled_state_shares": {"O": 0.94, "Si": 0.01, "Hf": 0.03, "Te": 0.01, "Dy": 0.01}, "lowest_empty_state_shares": {"O": 0.44, "Si": 0.01, "Hf": 0.01, "Te": 0.54, "Dy": 0.0}, "threshold_shift_V": -1.424, "largest_force_left_eV_per_angstrom": 0.873, "dopants": {"Dy": {"effective_coordination_number": 5.24, "oxygen_bond_angstrom": 2.253, "share_of_its_oxygens_on_Si": 0.36, "share_of_its_oxygens_on_Hf": 0.36}, "Te": {"effective_coordination_number": 2.98, "oxygen_bond_angstrom": 1.903, "share_of_its_oxygens_on_Si": 0.24, "share_of_its_oxygens_on_Hf": 0.41}}, "Si_O_Si_bridges": 42, "oxygens_on_one_Si": 11, "O_O_bonds": 0}, "structure_from_the_learned_potentials": {"cell_angstrom": [10.5, 10.5, 30.0], "elements": "O O Si O O O O Si Si O O Si O O O Si O O Si Si Si O O Si O O O Si O O Si Si O O O O O Si Si O O O Si Si O O Si O O Si O O O O O O O O O Si O Si Si O O O O Si Si O O Si O Hf O Hf O Hf Hf O O Hf Hf O O O O Hf O O O O O O O Hf O Hf O Hf O Hf O O Hf O O Hf O O O Hf O Hf O O O O O Hf O O O Hf O O O O Hf Hf O Hf Hf Hf O O O Hf O O O O O Hf Te Te Te O O Te Dy O O O O O O O O Dy Te O O Te O O O", "tags": "01110100010100111001001000001100110001001010111011101010000110101111011111221112112122221122211211111212211122222222111112111212122112122221122211111111111111111111111", "positions_angstrom": [[2.293, 9.936, 7.247], [8.123, 0.705, 9.871], [4.136, 6.416, 11.564], [4.019, 3.147, 10.352], [10.026, 10.475, 7.452], [9.722, 5.837, 12.202], [7.614, 9.796, 6.144], [3.198, 8.731, 6.653], [0.568, 2.601, 8.72], [1.719, 9.444, 12.03], [9.346, 1.275, 5.355], [3.231, 9.142, 12.532], [1.461, 1.271, 8.728], [9.196, 4.045, 5.487], [0.904, 8.248, 14.406], [6.675, 5.838, 9.795], [4.12, 0.014, 12.448], [6.15, 9.936, 8.299], [1.002, 10.329, 8.147], [5.606, 2.942, 10.207], [3.392, 6.002, 7.529], [3.493, 7.612, 7.806], [4.378, 4.536, 15.624], [0.441, 7.893, 5.853], [5.853, 1.203, 6.337], [0.282, 7.858, 7.494], [1.754, 5.787, 7.596], [6.083, 5.442, 6.795], [6.587, 4.204, 10.031], [8.48, 4.555, 14.271], [0.398, 6.431, 8.304], [9.341, 2.633, 6.276], [5.908, 1.865, 11.334], [6.038, 9.974, 10.885], [2.081, 8.043, 5.581], [0.166, 2.857, 7.178], [4.703, 9.292, 6.171], [3.001, 4.282, 9.795], [6.062, 10.117, 6.683], [10.09, 9.16, 5.271], [3.36, 8.547, 14.019], [6.029, 2.026, 8.798], [2.376, 8.132, 15.257], [9.2, 10.286, 6.047], [0.923, 9.386, 9.475], [1.556, 3.734, 9.383], [0.466, 9.513, 11.018], [9.614, 5.577, 7.709], [10.292, 0.44, 11.289], [5.676, 0.454, 12.207], [9.824, 2.556, 9.741], [6.267, 6.156, 8.238], [2.373, 6.659, 15.792], [4.55, 5.86, 6.328], [9.828, 8.358, 11.333], [10.116, 6.56, 5.341], [7.469, 5.895, 6.021], [5.995, 3.833, 6.798], [8.076, 2.392, 7.256], [6.649, 0.216, 9.612], [3.753, 7.972, 11.547], [9.087, 5.544, 6.132], [9.191, 1.55, 10.864], [3.85, 4.76, 8.499], [8.112, 6.49, 10.2], [2.97, 5.542, 10.805], [5.549, 6.407, 10.777], [9.552, 6.795, 10.936], [6.465, 2.39, 7.28], [8.647, 2.235, 12.169], [0.266, 6.477, 9.878], [8.073, 2.117, 17.408], [3.383, 1.53, 15.964], [8.245, 3.855, 20.306], [4.6, 0.528, 22.719], [8.092, 1.79, 24.298], [1.29, 3.432, 15.925], [1.162, 5.585, 20.416], [4.446, 0.189, 20.432], [6.338, 2.941, 24.727], [4.506, 5.541, 19.568], [8.19, 0.225, 20.309], [9.838, 4.375, 23.196], [6.344, 3.918, 20.989], [4.599, 5.777, 22.714], [9.845, 0.499, 24.672], [1.088, 0.533, 22.715], [4.594, 7.037, 24.295], [1.168, 5.288, 18.431], [2.559, 9.319, 16.324], [9.848, 8.19, 24.725], [8.095, 8.506, 22.912], [4.597, 8.504, 22.907], [6.391, 10.246, 21.091], [10.076, 4.355, 21.086], [4.593, 1.79, 24.298], [8.142, 0.838, 18.39], [4.393, 3.493, 20.083], [9.665, 5.638, 16.543], [5.995, 8.485, 17.942], [5.992, 3.613, 13.65], [1.09, 1.79, 24.297], [1.396, 8.612, 18.558], [1.089, 3.257, 22.906], [1.091, 7.04, 24.292], [4.822, 8.708, 19.632], [5.66, 10.226, 17.189], [0.024, 3.812, 17.402], [6.348, 0.499, 24.67], [4.592, 3.251, 22.903], [2.841, 5.748, 24.657], [9.845, 9.627, 23.199], [8.088, 5.783, 22.715], [2.84, 4.37, 23.193], [8.089, 3.256, 22.907], [1.083, 5.781, 22.712], [9.608, 9.465, 21.114], [6.645, 2.284, 16.637], [6.386, 7.237, 21.348], [1.099, 8.793, 20.526], [2.854, 9.632, 21.182], [2.842, 8.188, 24.723], [3.101, 1.865, 20.713], [4.52, 7.058, 20.774], [7.813, 8.679, 19.317], [6.343, 5.748, 24.671], [2.437, 7.138, 20.702], [6.342, 8.189, 24.729], [4.847, 1.558, 17.4], [6.348, 9.623, 23.201], [8.1, 0.532, 22.717], [1.032, 2.012, 20.644], [8.24, 7.412, 20.808], [6.341, 4.374, 23.198], [0.788, 2.739, 18.862], [9.84, 2.941, 24.725], [2.842, 0.498, 24.666], [8.094, 7.037, 24.299], [2.841, 2.939, 24.723], [8.89, 7.429, 14.313], [3.39, 0.3, 18.496], [1.094, 8.507, 22.901], [9.838, 5.749, 24.667], [2.845, 9.623, 23.198], [1.701, 10.314, 17.747], [9.192, 7.14, 17.683], [9.872, 5.73, 14.171], [9.831, 8.857, 16.576], [2.648, 4.315, 21.064], [2.048, 2.086, 14.769], [7.73, 2.41, 14.147], [4.001, 3.382, 18.156], [5.429, 1.707, 19.441], [6.606, 0.556, 13.468], [9.181, 1.97, 20.663], [0.899, 0.261, 19.804], [8.254, 5.807, 19.593], [8.502, 3.454, 18.341], [4.258, 5.736, 13.022], [3.453, 5.562, 17.365], [5.553, 5.25, 14.41], [0.818, 0.705, 14.887], [4.806, 7.193, 17.21], [9.795, 9.135, 14.722], [10.343, 7.135, 20.612], [9.21, 2.34, 16.259], [7.508, 7.337, 16.97]]}, "structure_after_r2SCAN": {"cell_angstrom": [10.5, 10.5, 30.0], "elements": "O O Si O O O O Si Si O O Si O O O Si O O Si Si Si O O Si O O O Si O O Si Si O O O O O Si Si O O O Si Si O O Si O O Si O O O O O O O O O Si O Si Si O O O O Si Si O O Si O Hf O Hf O Hf Hf O O Hf Hf O O O O Hf O O O O O O O Hf O Hf O Hf O Hf O O Hf O O Hf O O O Hf O Hf O O O O O Hf O O O Hf O O O O Hf Hf O Hf Hf Hf O O O Hf O O O O O Hf Te Te Te O O Te Dy O O O O O O O O Dy Te O O Te O O O", "tags": "01110100010100111001001000001100110001001010111011101010000110101111011111221112112122221122211211111212211122222222111112111212122112122221122211111111111111111111111", "positions_angstrom": [[2.293, 9.936, 7.247], [8.03, 0.541, 9.778], [4.08, 6.328, 11.649], [3.97, 3.032, 10.333], [10.026, 10.475, 7.452], [9.762, 5.919, 12.194], [7.614, 9.796, 6.144], [3.198, 8.731, 6.653], [0.568, 2.601, 8.72], [1.516, 9.464, 11.942], [9.346, 1.275, 5.355], [2.885, 9.014, 12.6], [1.461, 1.271, 8.728], [9.196, 4.045, 5.487], [-0.052, 8.563, 14.042], [6.557, 5.795, 9.831], [3.983, -0.273, 12.494], [6.15, 9.936, 8.299], [1.002, 10.329, 8.147], [5.546, 2.81, 10.162], [3.392, 6.002, 7.529], [3.493, 7.612, 7.806], [3.162, 4.375, 15.256], [0.441, 7.893, 5.853], [5.853, 1.203, 6.337], [0.282, 7.858, 7.494], [1.754, 5.787, 7.596], [6.083, 5.442, 6.795], [6.429, 4.164, 10.15], [7.975, 4.504, 13.702], [0.398, 6.431, 8.304], [9.341, 2.633, 6.276], [5.726, 1.316, 10.926], [6.069, 9.526, 10.923], [2.081, 8.043, 5.581], [0.166, 2.857, 7.178], [4.703, 9.292, 6.171], [3.004, 4.229, 9.797], [6.062, 10.117, 6.683], [10.09, 9.16, 5.271], [2.548, 8.554, 14.095], [6.029, 2.026, 8.798], [1.259, 8.276, 15.054], [9.2, 10.286, 6.047], [0.842, 9.399, 9.454], [1.538, 3.729, 9.387], [0.266, 9.537, 10.958], [9.614, 5.577, 7.709], [10.124, 0.477, 11.261], [5.519, 0.031, 12.136], [9.753, 2.508, 9.634], [6.267, 6.156, 8.238], [1.051, 6.796, 15.538], [4.55, 5.86, 6.328], [9.589, 8.402, 11.166], [10.116, 6.56, 5.341], [7.469, 5.895, 6.021], [5.995, 3.833, 6.798], [8.076, 2.392, 7.256], [6.511, 0.088, 9.754], [3.479, 7.806, 11.732], [9.087, 5.544, 6.132], [9.014, 1.512, 10.69], [3.85, 4.76, 8.499], [8.023, 6.38, 10.222], [2.962, 5.401, 10.886], [5.407, 6.465, 10.722], [9.462, 6.79, 10.882], [6.465, 2.39, 7.28], [8.24, 2.275, 11.814], [0.222, 6.483, 9.872], [6.595, 2.296, 17.218], [1.834, 1.651, 15.717], [6.665, 4.028, 20.052], [2.989, 0.65, 22.424], [6.481, 1.912, 24.003], [-0.06, 3.782, 15.731], [-0.414, 5.729, 20.151], [2.873, 0.28, 20.152], [4.727, 3.063, 24.432], [2.87, 5.657, 19.264], [6.59, 0.384, 20.05], [8.227, 4.498, 22.901], [4.74, 4.064, 20.698], [2.988, 5.9, 22.419], [8.234, 0.622, 24.377], [-0.523, 0.656, 22.42], [2.983, 7.16, 24.0], [-0.361, 5.478, 18.163], [1.25, 9.463, 16.128], [8.236, 8.313, 24.43], [6.484, 8.628, 22.617], [2.985, 8.627, 22.612], [4.792, 10.319, 20.811], [8.48, 4.522, 20.801], [2.981, 1.912, 24.003], [6.637, 0.966, 18.12], [2.812, 3.615, 19.832], [8.139, 5.755, 16.299], [4.501, 8.611, 17.611], [5.414, 3.245, 13.675], [-0.522, 1.913, 24.002], [-0.099, 8.733, 18.28], [-0.522, 3.38, 22.61], [-0.52, 7.163, 23.997], [3.233, 8.811, 19.263], [4.131, 10.368, 16.895], [-1.419, 4.0, 17.226], [4.737, 0.622, 24.375], [2.98, 3.374, 22.608], [1.23, 5.87, 24.362], [8.233, 9.75, 22.904], [6.476, 5.906, 22.42], [1.229, 4.493, 22.898], [6.478, 3.379, 22.612], [-0.528, 5.903, 22.417], [8.009, 9.618, 20.811], [5.122, 2.588, 16.62], [4.778, 7.341, 21.037], [-0.498, 8.93, 20.235], [1.269, 9.747, 20.883], [1.231, 8.31, 24.428], [1.542, 1.975, 20.466], [2.918, 7.194, 20.45], [6.206, 8.821, 19.014], [4.731, 5.87, 24.376], [0.841, 7.271, 20.476], [4.731, 8.312, 24.434], [3.364, 1.7, 17.163], [4.736, 9.746, 22.906], [6.489, 0.655, 22.422], [-0.479, 2.122, 20.416], [6.63, 7.564, 20.507], [4.729, 4.497, 22.903], [-0.696, 2.92, 18.666], [8.228, 3.064, 24.43], [1.231, 0.621, 24.371], [6.482, 7.16, 24.004], [1.23, 3.062, 24.428], [7.966, 7.424, 13.702], [1.84, 0.478, 18.242], [-0.517, 8.63, 22.606], [8.227, 5.872, 24.372], [1.234, 9.746, 22.903], [0.213, 10.411, 17.465], [7.735, 7.312, 17.338], [9.157, 5.867, 14.052], [8.611, 8.796, 16.066], [1.034, 4.402, 20.778], [0.752, 2.546, 14.503], [7.46, 2.337, 13.826], [2.443, 3.47, 17.902], [3.878, 1.815, 19.208], [6.467, 0.372, 13.344], [7.538, 2.136, 20.392], [-0.664, 0.398, 19.486], [6.664, 5.976, 19.266], [7.078, 3.621, 18.118], [4.383, 5.728, 13.094], [2.123, 5.554, 17.0], [4.908, 4.735, 14.684], [-0.725, 1.424, 14.322], [3.461, 7.191, 16.858], [8.679, 9.149, 14.229], [8.75, 7.278, 20.299], [7.791, 2.463, 16.11], [6.12, 7.646, 16.549]]}, "notes_on_the_results": {"known_limit": "Where our DFT code holds a lanthanide's 4f shell in the core, it uses pslibrary's PAW files with an added f projector. That projector was set by agreement with VASP, so a repeat in VASP isn't wholly independent. "}, "run_times": ["melt and quench of 2 cells with the learned potential PET-MAD, 64 runs (167 atoms): 2,079 to 9,464 s each on 4 vCPUs (AMD EPYC, Intel Xeon).", "r²SCAN relaxation in our DFT code, 127 runs (167 atoms): 166 to 764 s each on 16 vCPUs (AMD EPYC, Intel Xeon).", "HSE06 single point in our DFT code, 4 runs (167 atoms): 463 to 773 s each on 16 vCPUs (AMD EPYC)."]}